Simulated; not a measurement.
{"film": "amorphous In–Ga–Zn oxide (In:Ga:Zn = 3:2:1)", "defect": "one H in an oxygen vacancy", "method": "Plane-wave PAW DFT in VASP 6.6.1, with the potentials In_d, Ga_d_GW, Zn, O and H, at 450 eV, in a periodic amorphous cell of about 72 metal atoms, made self-consistent at the one k-point (¼, ¼, ¼). Each run begins with a rough one in PBEsol, which in a charged cell gives a BRMIX warning, as it starts from neutral atoms. Every run is a single point at a structure that r²SCAN relaxed in our DFT code, in a cell that a learned potential had quenched. A defect's structure is a minimum from a search about one site. It needn't be the lowest there, nor its charge the stable one. The cell has one defect for about 100 O, and a uniform background cancels any charge. Its O are matched to the perfect film's by the least movement, which also names any vacant site, and a distance from the defect is from the nearest of that site and its H. r²SCAN and LAK are meta-GGAs, and HSE06 is a screened hybrid. A quadrupole coupling, as NMR sees it, is C_Q = eQV_zz/h, where V_zz is the largest principal value in size of the electric field gradient at the nucleus, with the atoms at rest and no spin. η is that tensor's asymmetry, from 0 to 1, and near 1 the sign of C_Q means little. Q is 2.85783 for ²H, −25.58 for ¹⁷O, 772 for ¹¹⁵In, 107 for ⁷¹Ga and 122 for ⁶⁷Zn, in mb (Pyykkö, Mol. Phys. 116, 1328, 2018), the last good to 8%. The cores are frozen, so their polarisation is left out. The atoms described are any H, any hydroxyl's O, the nearest metal to any H on metal and, where electrons are trapped, the nearby metal or pair of metals whose spheres gain most s electrons in r²SCAN. Beside an H, those must also match the metals that hold the electrons in our DFT code. If that leaves no O or no metal, the most changed one is added, which is that within 4 Å whose 1s level the defect moves most, up or down. In, Ga and Zn count as bonded to O within 2.65, 2.35 and 2.5 Å, and to H within 2.45, 2.2 and 2.25, and H to O within 1.3.", "film's_making": "The film is modelled by 8 cubic, periodic and stoichiometric cells of 174 atoms, with no surface and no hydrogen of their own. A learned potential cooled each from a melt, at 10 K/ps from 1,900 to 700 K, at no pressure. r²SCAN relaxed the cells to zero pressure, though a cube keeps a shear stress of about 1 GPa, and aged them: it put a vacancy (neutral, and +2) or a proton at each O, or a hydride beside each metal atom, relaxed, undid that and relaxed again, and kept any form that was over 0.04 eV lower with no O–O or metal–metal bond. A wider search can still find lower ones. A sputtered or ALD film isn't made so, and its structure may differ.", "known_errors": "Against PySCF's r²SCAN with all electrons in 11 small molecules, the gradients at In, Ga and Zn were on average 10 to 12% too small with the usual potentials, and 2 to 4% with semicore ones, which free the next s and p shells. With either they were about 4% too small at O, and 3% too large at H. In four cells of amorphous InGaZnO₄, semicore potentials raised In's by 10%, Ga's by 9% and Zn's by 4%. No value here is corrected for that. In five defects' cells with the usual potentials, a cutoff of 600 eV or four k-points moved an element's in r²SCAN by under 1% on average. No larger cell was tried, and no second code has repeated a film.", "lab_check": "Against seven measured couplings of Zn, Ga and O in crystalline oxides and hydroxides, r²SCAN's median miss was 20%, which misses our bar of 15%, LAK's 20% and HSE06's 18%. r²SCAN's were 20 to 26% too small at three Ga, 43% at the one Zn, and up to 17% too large at three O. With semicore potentials, which we tried afterwards, its median miss was 18%. We found none at In or H, or in a film.", "series": "Quadrupole couplings: single H atoms in oxygen vacancies in amorphous In–Ga–Zn oxide (In:Ga:Zn = 3:2:1)", "cell": {"name": "cell 2, site 113, from a later search", "atoms_with_no_defect": "In36 Ga24 Zn12 O102", "side_Å": 13.08, "film's_density_g/cm³": 6.15}, "charge": "−1", "hydrogen_is": "H on metal", "metals_about_the_vacant_site_in_the_perfect_film": "In2Ga2", "atoms_within_4_Å_of_the_defect_or_described_below,_by_their_numbers_in_this_cell,_xyz_in_Å": "the vacant site: 1.83 1.31 0.63; H 173: 0.00 0.00 0.00; In 19: 0.14 1.85 0.14; In 14: 1.34 -0.98 -0.89; Ga 48: 1.82 3.29 1.51; Ga 47: 3.91 1.70 -0.48; In 2: 2.95 0.26 2.46; O 90: 3.61 2.87 1.03; O 107: 2.81 0.44 -1.42; O 114: 1.63 1.81 3.04; Zn 64: -2.06 -0.36 1.38; O 110: -0.32 -0.77 -2.42; O 98: -1.30 1.32 1.90; O 146: 1.96 -1.31 1.24; O 165: 4.35 0.35 0.87; Ga 37: -1.53 -1.89 -1.42; O 99: -2.77 -0.62 -0.44; O 126: 0.08 -2.79 -0.73; O 125: -1.14 -1.98 1.77; O 106: -1.80 2.35 -0.52; Ga 53: 0.52 -1.81 2.41; O 136: 0.60 2.20 -2.07; O 147: 3.13 3.03 -1.65; Ga 59: 2.34 1.62 -2.81; O 134: 1.03 4.69 0.39; In 9: -0.72 1.18 -3.40; In 4: -0.30 1.28 3.75; Ga 56: 4.97 2.87 2.24; O 104: 0.83 -0.67 3.79; In 27: 1.18 4.24 -1.82; O 96: 2.24 4.29 3.12; O 123: 4.25 1.91 3.66; O 78: 2.21 -2.16 -2.43", "about_this_form": ["Its H is bonded as at charge +1, and metals nearby trap the two further electrons. Except in Ga-rich films with no In, such forms nearly always lie over their site's form at +1 in HSE06, even with the Fermi level at the conduction edge."], "nuclei": [{"nucleus": "²H of atom 173", "is": "an H on metal", "neighbours_(and_how_many_O_each_metal_has)": "In at 1.86 Å (3 O), In at 1.88 Å (5 O); nearest O at 2.56 and 2.66 Å", "C_Q_MHz": {"r²SCAN": 0.052, "LAK": 0.054, "HSE06": 0.053}, "η": {"r²SCAN": 0.55, "LAK": 0.55, "HSE06": 0.56}}, {"nucleus": "¹⁷O of atom 99", "is": "the most changed O within 4 Å", "neighbours_(and_how_many_O_each_metal_has)": "Zn at 1.97 Å (4 O), Ga at 2.03 Å (5 O), In at 2.06 Å (4 O), In at 2.30 Å (6 O)", "from_the_defect_Å": 2.88, "in_the_perfect_film": "In at 2.02 Å (5 O), Zn at 2.05 Å (5 O), Ga at 2.06 Å (6 O), In at 2.18 Å (6 O)", "moved_from_there_Å": 0.37, "in_the_perfect_film_in_r²SCAN": {"C_Q_MHz": -2.97, "η": 0.2}, "C_Q_MHz": {"r²SCAN": -2.98, "LAK": -2.83, "HSE06": -3.11}, "η": {"r²SCAN": 0.7, "LAK": 0.71, "HSE06": 0.68}}, {"nucleus": "¹¹⁵In of atom 19", "is": "a metal with a share of the trapped electrons", "neighbours": "O at 2.10, 2.28 and 2.33 Å; H at 1.86 Å; nearest metal Ga at 2.60 Å", "from_the_defect_Å": 1.84, "in_the_perfect_film": "O at 2.06, 2.09, 2.16, 2.20, 2.21 and 2.41 Å; nearest metal Ga at 3.05 Å", "moved_from_there_Å": 0.39, "s_electrons_gained_in_r²SCAN": 0.21, "in_the_perfect_film_in_r²SCAN": {"C_Q_MHz": 268, "η": 0.78}, "C_Q_MHz": {"r²SCAN": -371, "LAK": -391, "HSE06": -397}, "η": {"r²SCAN": 0.42, "LAK": 0.4, "HSE06": 0.4}}, {"nucleus": "⁷¹Ga of atom 48", "is": "a metal with a share of the trapped electrons", "neighbours": "O at 1.90, 1.94, 1.96 and 2.14 Å; nearest metal In at 2.60 Å", "from_the_defect_Å": 2.17, "in_the_perfect_film": "O at 1.88, 1.89, 1.96, 1.96 and 2.04 Å; nearest metal Zn at 3.00 Å", "moved_from_there_Å": 0.26, "s_electrons_gained_in_r²SCAN": 0.07, "in_the_perfect_film_in_r²SCAN": {"C_Q_MHz": -7.3, "η": 0.62}, "C_Q_MHz": {"r²SCAN": -15.9, "LAK": -17.1, "HSE06": -16.4}, "η": {"r²SCAN": 0.94, "LAK": 0.89, "HSE06": 0.94}}], "other_atoms_within_4_Å": {"columns": "the atom (and its neighbours), its distance from the defect in Å, C_Q in MHz in the perfect film in r²SCAN, the same here in r²SCAN, LAK and HSE06, and η here in r²SCAN", "rows": ["In 14 (5 O and 1 H, was 5 O) 1.88 82 196 196 206 0.49", "Ga 47 (5 O, was 6 O) 2.39 -6.8 -7.1 -7.1 -7.3 0.56", "In 2 (5 O, was 6 O) 2.39 211 155 156 167 0.34", "O 90 (Ga3) 2.40 4.52 5.49 5.20 5.64 0.46", "O 107 (InGa2) 2.43 3.49 4.44 4.16 4.65 0.32", "O 114 (In2GaZn) 2.48 1.85 -3.17 -3.11 -3.41 0.17", "Zn 64 (4 O, was 5 O) 2.50 24.8 18.8 19.4 19.4 0.77", "O 110 (In3Ga) 2.56 1.93 1.87 1.81 1.92 0.64", "O 98 (In3Zn) 2.66 -2.48 2.91 2.87 3.01 0.51", "O 146 (In3Ga) 2.66 2.27 -1.49 -1.47 -1.50 0.80", "O 165 (InGa2) 2.71 -4.62 5.30 5.00 5.51 0.88", "Ga 37 (5 O, was 6 O) 2.82 7.0 26.4 26.6 27.1 0.15", "O 126 (In2GaZn) 2.88 3.99 2.62 2.44 2.78 0.59", "O 125 (InGaZn, was Ga2Zn) 2.89 4.02 4.42 4.17 4.54 0.23", "O 106 (In3, was In4) 3.00 2.51 3.33 3.03 3.57 0.38", "Ga 53 (4 O) 3.06 23.5 23.6 23.8 24.8 0.64", "O 136 (In3Ga) 3.08 2.01 2.07 1.97 2.22 0.67", "O 147 (InGa2Zn) 3.14 3.16 3.18 3.04 3.29 0.05", "Ga 59 (5 O) 3.48 17.7 -20.1 -20.2 -20.7 0.90", "O 134 (In2GaZn) 3.49 -3.70 2.22 2.14 2.28 0.93", "In 9 (6 O) 3.67 -157 120 120 128 0.56", "In 4 (6 O) 3.78 283 264 263 276 0.23", "Ga 56 (4 O) 3.86 18.8 -15.5 -15.5 -16.1 0.64", "O 104 (In2Ga, was In3Ga) 3.86 -2.69 4.42 4.20 4.57 0.62", "In 27 (6 O) 3.88 326 248 245 262 0.62", "O 96 (Ga2Zn2) 3.91 2.59 2.29 2.27 2.33 0.43", "O 123 (In2GaZn, was InGaZn) 3.93 3.74 -2.45 -2.33 -2.59 0.59", "O 78 (In3Zn) 3.93 1.76 1.50 1.45 1.58 0.52"]}, "run_times": ["r²SCAN ground state, with core levels and field gradients, in VASP, 2 runs (174 atoms): 621 to 671 s each on 16 vCPUs (AMD EPYC, Intel Xeon).", "LAK ground state, with core levels and field gradients, in VASP (174 atoms): 1,145 s on 16 vCPUs (AMD EPYC).", "HSE06 ground state, with core levels and field gradients, in VASP (174 atoms): 4,082 s on 16 vCPUs (AMD EPYC)."]}